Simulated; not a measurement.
{"formula": "CaSc4Rh5", "space_group": "P4/mmm", "property": "surface energy and work function", "of": {"face": "(0 0 1)", "termination": "half a plane of Ca, with Rh at 1.95 Å beneath it as cut"}, "method": {"name": "r²SCAN on a slab", "program": "dft", "known_error": "In our r²SCAN tests, work functions were 0.2 eV too low on average and up to 0.7 (37 faces of 16 crystals), and five elements' mean surface energies within 21% of measurement; compounds' are untested."}, "notes": ["The surface stress is rough: in our test on one face of a metal, it went from 0.8 to 1.9 N/m with the mesh and the thickness.", "The cut leaves half of one plane on each side, and a face that ends in a whole plane can have very different values.", "The cut breaks 38.4 Ca–Rh (3.01 Å), 19.2 Ca–Ca (3.23 Å) and 9.6 Ca–Sc (3.39 Å) bonds per nm², for the two new faces together.", "The slab is bare and stoichiometric. A learned potential (PET-OMat) chose its cut and starting positions, from which r²SCAN relaxed it. A reconstruction may have been missed, and no other thickness was tried."], "structure": {"cell": {"a": 3.229, "c": 16.44}, "sites": [["Ca", "1a", 0, 0, 0], ["Sc", "2g", 0, 0, 0.2059], ["Sc", "2g", 0, 0, 0.4021], ["Rh", "1d", 0.5, 0.5, 0.5], ["Rh", "2h", 0.5, 0.5, 0.1189], ["Rh", "2h", 0.5, 0.5, 0.3074]], "relaxed_in": "r²SCAN", "starting_structure": "a calculated one from the Open Quantum Materials Database", "slab": {"atoms": 20, "thickness_A": 16.4, "surface_cell": {"a": 4.57, "b": 4.57, "gamma": 90.0}}}, "values": {"surface_energy_J_per_m2": 1.15, "work_function_eV": 2.34, "tensile_surface_stress_averaged_over_directions_N_per_m": 3.0, "outer_atoms_move_out_from_slab_middle_A": {"Ca": -0.17}}, "ground_state": {"method": "r²SCAN", "program": "dft", "energy_above_hull_meV_per_atom": 0, "magnetic_order": "none"}, "run_times": {"this_property": ["The learned potential PET-OMat, first guess at the structure, which DFT may not use (10 atoms): 8 s on 4 vCPUs (Intel Xeon).", "The learned potential PET-OMat, screening and relaxations of candidate slabs, 3 runs (at most 112 atoms): from 21 s (1 face) to 2.5 min (15 faces) on 16 vCPUs (AMD EPYC), summing to 3.5 min.", "r²SCAN relaxation in a fixed cell, 4 runs (cell with vacuum): from 15 s (20 atoms, 64 k-points, 4 steps) to 6.5 min (80 atoms, 18 k-points, 4 steps) on 16 vCPUs (Intel Xeon), summing to 9.8 min.", "r²SCAN single point, 8 runs: from 11 s (20 atoms, 576 k-points) to 7.4 min (80 atoms, 36 k-points, cell with vacuum) on 16 vCPUs, summing to 14 min.", "Together these used 7.3 vCPU-hours.", "These runs were for 4 cuts of its faces together."]}}